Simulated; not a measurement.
{"formula": "Gd4Hf3O12", "space_group": "P-1", "property": "electronic permittivity and Born charges", "method": {"name": "HSE06 perturbation theory, with the ions held, on the structure from r²SCAN, in its magnetic order", "program": "dft", "known_error": "In our tests of HSE06 on 15 magnetic insulators, beside four in which it gave no value or didn't finish, the electronic permittivity was typically 6% from the measured one, and no crystal's mean error was much over 10%, except in two compounds of Eu, whose values were 20 and 51% too high."}, "notes": ["The indices and the reflectance, at normal incidence, hold well below the gap and above the vibrations, and the polarisability is by Clausius and Mossotti's relation. A single permittivity is a mean over directions, and the single index and the reflectance follow from the mean electronic permittivity. The principal indices are listed lowest first, and the birefringence is their spread.", "Tensors have x along a and y in the plane of a and b, and a Born tensor is that of the atom at its site's listed position, with a row for each direction of the field. An element's sites are numbered in the structure's order.", "The structure's stability wasn't tested in HSE06.", "The values leave out spin–orbit coupling.", "The remaining notes are on the crystal's structure and ground state.", "The gap in r²SCAN is typically 20 to 30% too narrow, by our tests.", "r²SCAN can choose the wrong magnetic order, or give one to a crystal that really has none."], "caution": "The crystal's structure or ground state is in some doubt; see the notes after the results.", "structure": {"cell": {"a": 6.347, "b": 6.406, "c": 6.63, "alpha": 99.9, "beta": 97.92, "gamma": 99.96}, "sites": [["Gd", "2i", 0.3004, 0.1344, 0.6094], ["Gd", "2i", 0.3839, 0.6995, 0.8676], ["Hf", "1a", 0, 0, 0], ["Hf", "2i", 0.1527, 0.6004, 0.3341], ["O", "2i", 0.0113, 0.6812, 0.8725], ["O", "2i", 0.0797, 0.9045, 0.2949], ["O", "2i", 0.1668, 0.4303, 0.5739], ["O", "2i", 0.3116, 0.0638, 0.9412], ["O", "2i", 0.4056, 0.8079, 0.5623], ["O", "2i", 0.4117, 0.584, 0.1824]], "relaxed_in": "r²SCAN", "starting_structure": "a guess, made by putting other elements into another crystal's structure, and relaxing or resizing it with learned potentials"}, "values": {"electronic_permittivity": 3.97, "refractive_index": 1.99, "principal_refractive_indices": [1.972, 1.994, 2.01], "birefringence": 0.038, "reflectance_below_the_gap": 0.11, "electronic_polarisability_Å3_per_formula_unit": 30.6, "electronic_permittivity_tensor": [[3.96, 0.03, -0.04], [0.03, 4.03, -0.01], [-0.04, -0.01, 3.92]], "born_charges_e": [{"site": "Gd1", "mean": 3.86, "tensor": [[3.95, -0.06, -0.17], [-0.25, 4.1, 0.15], [-0.11, 0.16, 3.53]]}, {"site": "Gd2", "mean": 3.9, "tensor": [[3.79, -0.14, 0.35], [-0.13, 3.71, -0.08], [0.36, -0.1, 4.2]]}, {"site": "Hf1", "mean": 5.32, "tensor": [[5.4, -0.36, -0.61], [-0.37, 5.57, -0.49], [-0.89, -0.02, 5.0]]}, {"site": "Hf2", "mean": 4.87, "tensor": [[4.85, 0.65, -0.17], [0.85, 5.08, 0.23], [-0.11, 0.03, 4.68]]}, {"site": "O1", "mean": -2.59, "tensor": [[-2.26, -0.06, -0.09], [0, -3.23, -1.07], [-0.04, -1.17, -2.28]]}, {"site": "O2", "mean": -2.5, "tensor": [[-2.02, 0.32, -0.31], [0.37, -2.77, 0.43], [-0.27, 0.48, -2.72]]}, {"site": "O3", "mean": -2.52, "tensor": [[-2.46, 0.1, -0.05], [0.15, -2.79, 0.52], [0.08, 0.55, -2.3]]}, {"site": "O4", "mean": -2.57, "tensor": [[-3.14, -0.46, 0.08], [-0.43, -2.23, 0.07], [0.05, -0.02, -2.33]]}, {"site": "O5", "mean": -2.56, "tensor": [[-2.36, -0.22, 0.13], [-0.32, -2.56, -0.13], [0.07, 0.03, -2.76]]}, {"site": "O6", "mean": -2.55, "tensor": [[-3.05, 0.05, 0.54], [-0.07, -2.08, 0.12], [0.42, 0.06, -2.53]]}]}, "ground_state": {"method": "r²SCAN", "program": "dft", "energy_above_hull_meV_per_atom": 0, "magnetic_order": "antiferromagnetic", "kind_of_order_is_decided_in_this_method": false}, "notes_on_the_results": {"notes": ["The field's k-mesh was a little too coarse. So HSE06's response is corrected by half of the change that PBEsol shows from that mesh to a converged one, since HSE06's electronic permittivity changed by about that share in our tests. Uncorrected, the mean electronic permittivity is 3.95.", "The remaining notes are on the crystal's structure and ground state.", "Learned potentials relaxed some other structures of this formula and put them higher, and DFT didn't calculate them, so one may still be lower.", "The magnetic order is undecided, since the lowest states are too close to rank with confidence."]}, "run_times": {"this_property": ["HSE06 single point (38 atoms, 9 k-points, spin-polarised): 8.0 min on 16 vCPUs (AMD EPYC).", "HSE06 DFPT permittivity and Born charges with their ground state (38 atoms, 9 k-points, spin-polarised): 39 min on 32 vCPUs (AMD EPYC).", "PBEsol single point, 2 runs (38 atoms, spin-polarised): 14 s (24 k-points) and 99 s (96 k-points) on 16 vCPUs (AMD EPYC).", "PBEsol single point with band energies, 2 runs (38 atoms, 96 k-points, spin-polarised): 3.1 min (bands at 45 k-points) and 3.7 min (bands at 107 k-points) on 16 vCPUs (AMD EPYC).", "PBEsol DFPT permittivity and Born charges with their ground state, 2 runs (38 atoms, spin-polarised): 4.8 min (9 k-points) and 12 min (24 k-points, 32-point k-mesh for the field's response in a reduced basis) on 16 vCPUs (AMD EPYC).", "Together these used 30 vCPU-hours."]}}